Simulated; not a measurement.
{"formula": "Sc4Ni2PtAu", "space_group": "R-3m", "property": "Mössbauer parameters", "of": {"nucleus": "197Au"}, "method": {"name": "r²SCAN", "program": "dft", "known_error": "Those of linear gold(I) were 11 to 38% too small, and those of square-planar gold(III) up to 1.9 mm/s off, most of all where the measured one is near zero. These runs use the DFT code's usual PAW data, as the ground state did."}, "notes": ["The hyperfine field rests on the calculated magnetic order, leaves out its orbital and dipolar parts, which can be as large, and isn't given as a value. It has hardly been tested at this nucleus, and may be several times off.", "Spin–orbit coupling is left out, which can move the gradients at and beside Pt and Au. In our tests it moved some heavy elements' by next to nothing, and Bi's in Bi₂Se₃ by over half.", "The gradients are those of the magnetic state, whose order, uneven filling of the orbitals or slight distortion can give a site a gradient or an asymmetry that the structure's symmetry forbids.", "The line was fitted to shifts from −1.47 to +2.45 mm/s, so one outside that range may be further off."], "caution": "The crystal's structure or ground state is in some doubt; see the notes after the results.", "values": {"sites": {"Au": {"isomer_shift_mm_per_s": null, "quadrupole_splitting_mm_per_s": -0.16, "Vzz_1e21_V_per_m2": -1.46, "asymmetry": 0, "Vzz_axis": "along c (towards a neighbouring Sc)", "contact_hyperfine_field_T": null}}}, "structure": {"cell": {"a": 4.591, "c": 22.582}, "sites": [["Sc", "6c", 0, 0, 0.1227], ["Sc", "6c", 0, 0, 0.3734], ["Ni", "6c", 0, 0, 0.2527], ["Pt", "3a", 0, 0, 0], ["Au", "3b", 0, 0, 0.5]], "relaxed_in": "r²SCAN", "starting_structure": "a calculated one from the Alexandria database"}, "ground_state": {"method": "r²SCAN", "program": "dft", "energy_above_hull_meV_per_atom": 24, "magnetic_order": "antiferromagnetic", "kind_of_order_is_decided_in_this_method": false}, "notes_on_the_results": {"notes": ["The parameters are for atoms at rest. Velocities are for the γ ray of 77.3 keV. The splitting has the sign of eQVzz, for the ground level's tabulated quadrupole moment Q of +547 mb (Stone, IAEA, INDC(NDS)-0833, 2021).", "At Au the isomer shift comes out as +6.60 mm/s.", "At Au the calculation gives a contact hyperfine field of zero.", "By Löwdin's projections in the DFT code, Au's d orbitals hold 9.56 electrons, and dxy + dx²−y² − (dxz + dyz)/2 − dz² is 0.00, with z along the axis of Vzz. These counts move charge from anions to cations, so they compare only between sites with like neighbours, and to about 0.03 electron. A positive imbalance makes Vzz more positive, but uneven p orbitals, which aren't counted, often outweigh it.", "The isomer shift is against a source in Pt, from the density at the nucleus by a straight line that is fitted to the measured shifts of 12 sites. It misses those by nearly a fifth of their range, so the shift isn't given as a value.", "The remaining notes are on the crystal's structure and ground state.", "The magnetic order is undecided, since the lowest states are too close to rank with confidence. Only some starts reach its moments, and DFT often gives such a metal moments that the real one lacks, so this one's may not be real."]}, "run_times": {"this_property": ["r²SCAN single point with electric field gradients (8 atoms, 2,916 k-points, spin-polarised): 95 s on 16 vCPUs (Intel Xeon).", "r²SCAN single point with electric field gradients on a coarser k-mesh as a check (8 atoms, 1,372 k-points, spin-polarised): 4.6 min on 4 vCPUs (Intel Xeon).", "r²SCAN single point (8 atoms, 864 k-points, spin-polarised): 59 s on 16 vCPUs (AMD EPYC).", "Together these used 60 vCPU-minutes."]}}